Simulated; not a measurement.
{"formula": "GdV(PO4)2", "space_group": "C2", "property": "lattice thermal conductivity", "of": {"temperature_K": 600}, "method": {"name": "the phonons' Boltzmann equation with three-phonon, four-phonon and isotope scattering but none by spins, and wave-like tunnelling between branches, on forces from r²SCAN+U", "program": "The DFT code, phono3py 4.13 and FourPhonon 1.3, with our own scripts for the force constants", "known_error": "In our test of r²SCAN near 300 K on 7 crystals with such strongly damped phonons, it was typically a factor of 1.4 from the measured value, and mostly too low. None of those was a metal or a magnet, or held hydrogen."}, "notes": ["The crystal is taken as perfectly ordered, and any mixing of its elements on one kind of site, as in a solid solution, would usually lower the conductivity, and greatly if their masses differ widely.", "The conductivity is a mean over directions, for the perfect lattice as it is at 0 K, whether or not that survives to this temperature.", "The force constants were fitted to the forces in 70 randomly displaced supercells, with Born charges found by perturbation theory with PBEsol+U, on the crystal as relaxed in that, with a U of 2.4 eV on V.", "The strongest bonds set the cubic forces' share, which says little of a loosely held atom.", "The carriers' medians are weighted by the heat that each mode carries, and that of the free path needn't be the product of the other two. These medians follow whichever modes still carry the heat, so more scattering can raise them.", "Branches are counted from the lowest at each wavevector.", "The phonons' mesh has 630 wavevectors, and a listed mode's share of the heat is that of all its equivalent wavevectors together. The modes nearest Γ also stand for the longer waves that the mesh misses, so their shares, and those of the lowest frequencies, depend on the mesh.", "Tunnelling between branches is in the conductivity, and is left out of the shares of the heat and of the medians.", "An element's sites are numbered in the order in which the structure lists them.", "The heat capacity and the diffusivity too are the vibrations' alone.", "Wavevectors q are in the reciprocal axes of the conventional cell.", "The remaining notes are on the crystal's structure and ground state.", "In our tests on oxides, the gap in r²SCAN with a U missed measured ones by 0.5 eV on average, and was about as often too wide as too narrow.", "r²SCAN+U can choose the wrong magnetic order, or give one to a crystal that really has none."], "caution": "Some of these results are doubtful; see the notes after them.", "structure": {"cell": {"a": 7.796, "b": 5.219, "c": 7.044, "beta": 92.73}, "sites": [["Gd", "2a", 0, 0, 0], ["V", "2b", 0, 0.9511, 0.5], ["P", "4c", 0.134, 0.4455, 0.2704], ["O", "4c", 0.0047, 0.2206, 0.2905], ["O", "4c", 0.0406, 0.7072, 0.2652], ["O", "4c", 0.2118, 0.3939, 0.0776], ["O", "4c", 0.2418, 0.9378, 0.5578]], "relaxed_in": "r²SCAN+U (U = 1 eV on V)", "starting_structure": "a calculated one from the Alexandria database"}, "values": {"conductivity_W_per_m_K": 2.0, "conductivity_by_axis_W_per_m_K": {"a": 1.7, "b": 2.3, "c": 1.9}, "isotopically_pure_conductivity_W_per_m_K": 2.0, "conductivity_in_100_nm_grains_W_per_m_K": 1.7, "conductivity_by_axis_within_one_100_nm_grain_W_per_m_K": {"a": 1.5, "b": 2.2, "c": 1.5}, "frequency_below_which_heat_is_carried_in_100_nm_grains_cm-1": {"50%": 81, "90%": 483}, "percent_of_heat_by_the_lowest_three_branches_in_100_nm_grains": 58, "lattice_thermal_diffusivity_mm2_per_s": 0.65, "isochoric_heat_capacity_MJ_per_m3_K": 3.01, "heat_carriers": {"median_free_path_nm": 6.8, "median_speed_km_per_s": 2.9, "median_lifetime_ps": 2.1, "percent_of_heat_capacity_that_carries_half_the_heat": 0.75}, "frequency_below_which_heat_is_carried_cm-1": {"50%": 66, "90%": 453}, "percent_of_heat_by_frequency_cm-1": {"0 to 100": 62, "100 to 200": 15, "200 to 300": 6, "300 to 400": 5, "400 to 500": 3, "500 to 600": 2, "600 to 700": 2, "over 700": 4}, "percent_of_heat_by_branch": {"1": 19, "2": 22, "3": 23, "4": 5, "5": 2, "6": 1, "7 to 36": 27}, "modes_that_carry_the_most_heat": [{"branch": 3, "at": "q = (0, 0, 1/7)", "equivalent_wavevectors": 2, "frequency_cm-1": 42, "speed_km_per_s": 6.1, "lifetime_ps": 21, "percent_of_heat": 7.8}, {"branch": 1, "at": "q = (0, 0, 1/7)", "equivalent_wavevectors": 2, "frequency_cm-1": 24, "speed_km_per_s": 3.7, "lifetime_ps": 17, "percent_of_heat": 2.5}, {"branch": 1, "at": "q = (1/5, 1/9, 0)", "equivalent_wavevectors": 4, "frequency_cm-1": 37, "speed_km_per_s": 3.1, "lifetime_ps": 11, "percent_of_heat": 2.4}, {"branch": 2, "at": "q = (0, 1/9, 0)", "equivalent_wavevectors": 2, "frequency_cm-1": 29, "speed_km_per_s": 4.0, "lifetime_ps": 13, "percent_of_heat": 2.2}, {"branch": 1, "at": "q = (1/5, 0, 0)", "equivalent_wavevectors": 2, "frequency_cm-1": 26, "speed_km_per_s": 2.8, "lifetime_ps": 19, "percent_of_heat": 2.1}, {"branch": 2, "at": "q = (0, 1/9, 1/7)", "equivalent_wavevectors": 4, "frequency_cm-1": 34, "speed_km_per_s": 3.2, "lifetime_ps": 10, "percent_of_heat": 2.0}, {"branch": 3, "at": "q = (0, 1/9, 0)", "equivalent_wavevectors": 2, "frequency_cm-1": 49, "speed_km_per_s": 6.4, "lifetime_ps": 4.0, "percent_of_heat": 1.8}, {"branch": 3, "at": "q = (1/5, 0, 0)", "equivalent_wavevectors": 2, "frequency_cm-1": 44, "speed_km_per_s": 5.0, "lifetime_ps": 4.8, "percent_of_heat": 1.7}], "heat_capacity_weighted_anharmonic_linewidth_percent_of_frequency": 4.4, "cubic_forces_at_classical_thermal_displacements_percent_of_harmonic": 19, "four_phonon_percent_of_heat_carrying_phonons_scattering": 14, "tunnelling_percent_of_conductivity": 27}, "ground_state": {"method": "r²SCAN+U", "program": "dft", "energy_above_hull_meV_per_atom": 32, "magnetic_order": "antiferromagnetic", "kind_of_order_is_decided_in_this_method": false}, "notes_on_the_results": {"notes": ["The forces are those of the antiferromagnetic state that was calculated, at 0 K. Its spins or orbitals then have less symmetry than the crystal, so the fit averages the force constants over their domains, and misses the harmonic forces by 0.5%. Heat that the spins carry is left out, and so is their scattering of phonons. That scattering would lower the lattice's part, above all where the spins are disordered. In our test at 300 K, MnF₂, MnO and MnTe, and NiO and Fe₂O₃ with a U, came out at 0.7 to 1.4 times their measured conductivities, but Cr₂O₃ at 3.4 times.", "The conductivity would be 12% higher without four-phonon scattering, and unchanged in the relaxation-time approximation.", "Our own correction for the longest sound waves, which phono3py's mesh samples poorly, gives 11% of the conductivity.", "The grains' walls are taken to scatter every phonon. The conductivity in grains includes 0.52 W/(m K) of tunnelling, which was calculated again with the walls' scattering added to the modes' widths. The values by axis within one grain include tunnelling.", "Tunnelling isn't calculated again for the mean values without four-phonon scattering and with one isotope of each element, but is held at 0.52 W/(m K).", "By the fitted force constants, the lowest optical mode at Γ is 103 cm⁻¹, moving the atoms mostly along a, with 59% of its kinetic energy on Gd, 19% on O and 14% on V; and the lowest mode of the waves that double the cell, at the zone-boundary point q = (1, 0, 0), is 56 cm⁻¹, moving the atoms mostly along b, with 64% of its kinetic energy on Gd and 20% on O (11% on O1). A mode can be low because its atoms are heavy, so these shares needn't show which atom is held most loosely.", "At 600 K its phonons are strongly damped. Heat then also shifts their frequencies, which is left out, and can change the value by a third or more.", "A separate calculation of its harmonic spectrum, by frozen waves, found no imaginary mode at its own wavevectors.", "The remaining notes are on the crystal's structure and ground state.", "The magnetic order is undecided, since the lowest states are too close to rank with confidence.", "The gap depends on the order: in r²SCAN+U and on the same k-points, another state, with a net moment of 5.0 μB per formula unit, has a gap that is 0.05 eV narrower."]}, "run_times": {"this_property": ["Drawing of randomly displaced supercells: 3 s on 4 vCPUs (AMD EPYC).", "r²SCAN+U single point, 74 runs (spin-polarised): from 43 s (72 atoms, 2×2×2 k-mesh) to 6.2 min (120 atoms, 12 k-points) on 16 vCPUs (Intel Xeon), summing to 2.6 h.", "PBEsol+U single point, 4 runs (24 atoms, spin-polarised): from 19 s (24 k-points, light settings) to 46 s (32 k-points) on 4 vCPUs (Intel Xeon), summing to 2.1 min.", "PBEsol+U single point (24 atoms, 144 k-points, spin-polarised): 78 s on 16 vCPUs (Intel Xeon).", "PBEsol+U search for the lowest filling of the orbitals, 2 runs (24 atoms, 12 k-points, spin-polarised, light settings): 27 s to 3.4 min each on 4 vCPUs (Intel Xeon).", "PBEsol+U relaxation (24 atoms, 32 k-points, spin-polarised, 7 steps): 39 s on 16 vCPUs (Intel Xeon).", "PBEsol+U single point with band energies, 3 runs (24 atoms, 144 k-points, spin-polarised): from 62 s (bands at 15 k-points) to 1.9 min (bands at 128 k-points) on 16 vCPUs (Intel Xeon), summing to 4.4 min.", "PBEsol+U DFPT permittivity and Born charges with their ground state (24 atoms, 60 k-points, further k-points of its own for the field's response, spin-polarised): 3.2 min on 16 vCPUs (Intel Xeon).", "phono3py and FourPhonon, phonon Boltzmann transport with three-phonon scattering and randomly sampled four-phonon processes, after a fit of force constants to given forces (12 atoms, 630 three-phonon q-points): 7.1 min on 16 vCPUs (Intel Xeon).", "Together these used 46 vCPU-hours."]}}